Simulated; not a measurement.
{"material": "P6/mmm YGa₂(0001) on Imm2 Cu₂SnTe₃(101)", "family": "joints between two conductors", "design": {"substrate": "Cu2SnTe3", "film": "YGa2", "fit": 1}, "method": "One abrupt interface between two stoichiometric slabs in vacuum, at 0 K, with the film strained to the substrate. Indices are on the axes of each space group's standard setting. Each crystal was relaxed beforehand in r²SCAN+rVV10 in VASP. The learned potential PET-MAD ranked its faces and endings, and with D3 chose the arrangement, and but for magnetic metals and some other magnets set the film's thinning and inner displacements and each slab's far face, which DFT holds as they are. r²SCAN+rVV10 in our DFT code (PAW, 480 eV, dipole correction) relaxed up to 6 Å on each side of the interface, and the same atoms of each slab alone, for up to three pairs of endings. The values are those of the pair with the highest work of separation less the cost of its two cuts, which is the potential's less what the bare slabs gain in DFT.", "check_against_measurements": {"summary": "The works were compared with published values for 30 pairs. The 6 pairs of solid elements, whose values rest on estimated surface energies, were 0.27 J/m² off (root mean square), but the 24 of a metal on a carbide, nitride or boride, mostly measured as liquid drops and then raised by 28% (the median by which the solid metals' calculated surface energies exceed their liquids' measured surface tensions), were 1.3 J/m² too high on average, and their differences hardly beat predicting none (1.15 against 1.26 J/m²). The work functions of 41 faces, nearly all of elements, were 0.31 eV off, and 0.11 eV too low on average. Works between other compounds, and the distance, are unchecked. About a fifth of the library was added after this comparison: most of its magnets, ordered alloys and semimetals, every crystal of over 24 atoms, and those with Pr, Nd or a noble gas.", "properties": {"work of separation": {"bar": "missed, with an error in a change of 1.18 J/m², against a bar of 0.45 and 1.44 for predicting no change", "least_change_taken_as_resolved": "1.45 J/m²"}, "contact potential": {"bar": "missed, with an error in a change of 0.41 eV, against a bar of 0.30 and 0.82 for predicting no change", "least_change_taken_as_resolved": "0.45 eV"}}}, "warnings": ["Nothing tests how far the two crystals would react in time, or whether this interface could be grown. Other faces, endings or oxygen contents can give very different values."], "caution": "Some of these results are doubtful; see the notes after them.", "substrate": {"formula": "Cu2SnTe3", "space_group": "Imm2", "lattice_lengths_A": [4.349, 12.919, 6.039], "face": "(101)", "cells_in_the_ending": 1, "outer_planes_before_relaxing": "Cu₂Sn, Te₃ at 0.9 Å", "on_the_relaxed_bare_face": "each element's outermost atom lies at a depth of 0.0 Å for Sn, 1.3 Å for Cu and 1.3 Å for Te", "bare_work_function_eV": 4.43}, "film": {"formula": "YGa2", "space_group": "P6/mmm", "lattice_lengths_A": [4.164, 4.164, 4.111], "face": "(0001)", "cells_in_the_ending": 1, "outer_planes_before_relaxing": "Y, Ga₂ at 2.1 Å", "on_the_relaxed_bare_face": "each element's outermost atom lies at a depth of 0.0 Å for Y and 1.7 Å for Ga", "note": "The lattice lengths are the unstrained crystal's, and the bare levels the strained film's.", "bare_work_function_eV": 3.32}, "fit": "3 cells of YGa₂(0001) on 1 of Cu₂SnTe₃(101), with [01-10] along [10-1], in 48.1 Å² and 51 atoms; the film is strained by +3.4% and +3.2% in the plane and −4.4% along its normal", "values": {"work_of_separation_J_per_m2": 2.41, "shortest_distance_across_A": 2.54, "contact_potential_eV": -1.11}, "standard_errors": {}, "definitions": {"work_of_separation_J_per_m2": "The energy to part the interface into two relaxed slabs, with the film still strained.", "shortest_distance_across_A": "The shortest distance between an atom of the substrate and one of the film.", "contact_potential_eV": "The film's work function less the substrate's, on the bare faces that join."}, "search": ["the learned potential PET-MAD, with D3's dispersion, relaxed 32 placings of 2 pairs of endings, and has a work of separation of 2.57 J/m² for this one", "Cu₂SnTe₃ ends, before relaxing and in one cell of its face, in Cu₂Sn, Te₃ at 0.9 Å", "YGa₂ ends, before relaxing and in one cell of its face, in Y, Ga₂ at 2.1 Å"], "other_endings": ["in the same DFT with YGa₂ ending in Ga₂, Y at 2.1 Å, which ranks 1.37 J/m² behind: contact potential −0.37 eV and work of separation 1.02 J/m², with a bare work function of 4.06 eV for YGa₂ and Ga–Cu nearest across (its joined cell's furthest atom, of Ga, moved 0.57 Å)"], "bonding": "shortest distance across 2.54 Å (Ga–Cu, the film's atom first); contacts within 1.17 times their covalent radii and 0.7 Å of both atoms' shortest: Ga–Cu 4.2 per nm² at 2.54 Å, Y–Cu 12.5 per nm² at 2.76–2.83 Å, Y–Te 18.7 per nm² at 3.05–3.42 Å, Y–Sn 2.1 per nm² at 3.41 Å", "structure": {"cell_A": [[7.442, 0.0, 0.0], [-3.721, 6.46, 0.0], [0.0, 0.0, 35.84]], "symbols": "Te Te Te Sn Cu Cu Te Te Te Sn Cu Cu Te Te Te Sn Cu Cu Te Te Te Sn Cu Cu Ga Ga Y Ga Ga Y Ga Ga Y Ga Ga Y Ga Ga Y Ga Ga Y Ga Ga Y Ga Ga Y Ga Ga Y", "substrate_atoms": 24, "positions_from_the_learned_potential_A": [[3.77, 2.29, 6.78], [0.05, 4.16, 6.78], [3.51, 6.46, 6.79], [-1.28, 6.46, 7.55], [2.45, 4.3, 7.69], [6.17, 2.16, 7.7], [-1.17, 2.32, 10.27], [2.55, 4.14, 10.26], [2.29, 0.0, 10.45], [1.31, 6.46, 11.14], [4.9, 4.26, 11.23], [1.18, 2.2, 11.23], [1.37, 2.33, 13.78], [-2.36, 4.13, 13.78], [4.81, 0.0, 14.02], [-3.56, 6.46, 14.74], [-0.0, 4.25, 14.78], [3.71, 2.22, 14.77], [3.82, 2.56, 17.45], [0.1, 3.87, 17.44], [3.22, 6.45, 17.69], [-1.21, 6.44, 16.8], [2.32, 4.27, 18.69], [6.04, 2.17, 18.69], [3.57, 2.15, 29.06], [2.33, 4.3, 29.06], [4.81, 4.3, 27.37], [3.57, 2.15, 25.38], [2.34, 4.3, 25.39], [4.79, 4.26, 23.46], [3.58, 2.15, 21.79], [2.33, 4.29, 21.2], [-2.46, 4.58, 19.57], [-0.15, 4.3, 29.06], [-1.39, 6.45, 29.06], [1.09, 6.45, 27.37], [-0.15, 4.3, 25.38], [-1.39, 6.45, 25.39], [1.13, 6.45, 23.46], [-0.14, 4.29, 21.8], [-1.39, 6.45, 21.54], [0.74, 6.45, 19.55], [3.57, 6.45, 29.06], [6.05, 2.14, 29.06], [1.09, 2.15, 27.37], [3.57, 6.45, 25.38], [6.06, 2.15, 25.39], [1.07, 2.17, 23.46], [3.56, 6.45, 21.8], [6.05, 2.15, 21.2], [1.26, 1.86, 19.57]], "relaxed_positions_A": [[3.77, 2.29, 6.78], [0.05, 4.16, 6.78], [3.51, 6.46, 6.79], [-1.28, 6.46, 7.55], [2.45, 4.3, 7.69], [6.17, 2.16, 7.7], [-1.17, 2.32, 10.27], [2.55, 4.14, 10.26], [2.29, 0.0, 10.45], [1.31, 6.46, 11.14], [4.9, 4.26, 11.23], [1.18, 2.2, 11.23], [1.37, 2.33, 13.78], [-2.36, 4.13, 13.78], [4.81, -0.0, 14.06], [-3.55, 6.46, 14.74], [-0.0, 4.23, 14.79], [3.72, 2.23, 14.79], [3.8, 2.56, 17.45], [0.08, 3.89, 17.45], [3.16, 6.45, 17.71], [-1.29, 6.46, 16.89], [2.29, 4.25, 18.7], [6.01, 2.19, 18.7], [3.55, 2.15, 29.1], [2.31, 4.3, 29.1], [4.8, 4.3, 27.41], [3.56, 2.15, 25.42], [2.32, 4.3, 25.43], [4.78, 4.29, 23.52], [3.57, 2.16, 21.8], [2.31, 4.29, 21.24], [-2.5, 4.58, 19.59], [-0.17, 4.3, 29.1], [-1.41, 6.45, 29.1], [1.08, 6.45, 27.41], [-0.16, 4.3, 25.42], [-1.4, 6.45, 25.43], [1.11, 6.45, 23.52], [-0.16, 4.28, 21.8], [-1.4, 6.45, 21.6], [0.77, 6.45, 19.61], [3.55, 6.45, 29.1], [6.03, 2.15, 29.1], [1.08, 2.15, 27.41], [3.56, 6.45, 25.42], [6.04, 2.15, 25.43], [1.06, 2.16, 23.52], [3.53, 6.45, 21.77], [6.03, 2.16, 21.24], [1.22, 1.87, 19.59]], "largest_force_eV_per_A": 0.022}, "notes_on_the_results": {"warnings": ["Cu₂SnTe₃ has few states at its Fermi level, which its faces, strain or doping can therefore move, and it's calculated without spin–orbit coupling.", "The joined cell has rearranged, moving an atom of Sn in Cu₂SnTe₃ by 1.3 Å, and another search could end elsewhere.", "In the joined cell, through much of the slab of YGa₂, some distances between neighbours have changed by about 0.3 Å beyond any strain, so it may no longer have the structure that is named."]}, "run_times": ["structure search with the learned potential PET-MAD and D3 (51 atoms): 94 s on 16 vCPUs (AMD EPYC).", "r²SCAN+rVV10 relaxation of a slab in our DFT code, 3 runs (24 to 51 atoms): 45 to 351 s each on 16 vCPUs (AMD EPYC, Intel Xeon).", "r²SCAN+rVV10 single point of a slab in our DFT code, 2 runs (51 atoms): 175 to 205 s each on 60 vCPUs (Intel Xeon).", "r²SCAN+rVV10 single point of a slab in our DFT code (24 atoms): 129 s on 16 vCPUs (AMD EPYC).", "r²SCAN+rVV10 relaxation of a slab in our DFT code, 2 runs (27 atoms): 108 to 173 s each on 16 vCPUs (AMD EPYC).", "r²SCAN+rVV10 single point of a slab in our DFT code, 2 runs (27 atoms): 205 to 228 s each on 16 vCPUs (AMD EPYC)."]}